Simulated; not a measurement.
{"formula": "CaNi(AsO4)(OH)", "space_group": "P2_12_12_1", "property": "band gap and magnetic moments under pressure", "method": {"name": "r²SCAN+U (U = 2.4 eV on Ni), from cells of slightly less and more volume with the shape and atoms relaxed, at 0 K", "program": "dft", "known_error": "In our tests of r²SCAN on nine mostly stiff crystals without moments, the gap's dE/d ln V was on average 1.0 eV from the measured one and its dE/dP 7 meV per GPa, though a soft crystal's error per GPa can be many times that, and those tests say nothing of a magnet's slopes."}, "notes": ["The remaining notes are on the crystal's structure and ground state.", "In our tests on oxides of divalent Mn or Ni, the gap in r²SCAN with a U was mostly too narrow, by up to 1.8 eV.", "r²SCAN+U can choose the wrong magnetic order, or give one to a crystal that really has none."], "caution": "Some of these results are doubtful; see the notes after them.", "values": {"gap_slope_with_pressure_meV_per_GPa": -2.8, "gap_slope_with_log_volume_eV": 0.29, "least_direct_gap_slope_with_log_volume_eV": 0.34, "log_moment_slope_with_log_volume": -0.01, "hydrostatic_bulk_modulus_GPa": 101}, "structure": {"cell": {"a": 5.914, "b": 7.431, "c": 8.917}, "sites": [["Ca", "4a", 0.0252, 0.1307, 0.1705], ["Ni", "4a", 0.2444, 0.2576, 0.504], ["H", "4a", 0.0134, 0.9894, 0.4794], ["As", "4a", 0.0168, 0.6174, 0.6823], ["O", "4a", 0.0029, 0.1025, 0.4246], ["O", "4a", 0.0102, 0.938, 0.937], ["O", "4a", 0.0891, 0.7861, 0.5645], ["O", "4a", 0.2322, 0.1461, 0.726], ["O", "4a", 0.2435, 0.6022, 0.7984]], "relaxed_in": "r²SCAN+U (U = 2.4 eV on Ni)", "starting_structure": "a calculated one from the Materials Project"}, "ground_state": {"method": "r²SCAN+U", "program": "dft", "energy_above_hull_meV_per_atom": 0, "band_gap_eV": 3.13, "magnetic_order": "antiferromagnetic"}, "notes_on_the_results": {"notes": ["With 2% less and more volume (steps of 0.02 in ln V), and the shape and atoms relaxed, in the same magnetic order, the pressure changes by +2.14 and −1.91 GPa, which is a bulk modulus of 101 GPa. Each 1% of volume changes a by 0.33%, b by 0.43% and c by 0.24%.", "The r²SCAN+U gap changes by −5 meV when squeezed and by +7 meV when stretched, so dE/d ln V is 0.29 eV and dE/dP is −2.8 meV per GPa.", "The least direct gap changes by −6 meV when squeezed and by +8 meV when stretched, so its dE/d ln V is 0.34 eV and its dE/dP is −3.3 meV per GPa.", "The integral of the spin density's size, which is 0.22 μB per atom, changes by +0.01% when squeezed and by −0.01% when stretched, so d ln m/d ln V is −0.01.", "A slope of under 1 eV in the volume is within the method's error, so even its sign is unsure."]}, "run_times": {"this_property": ["r²SCAN+U relaxation in a fixed cell, 6 runs (36 atoms, 120 k-points, spin-polarised): from 93 s (4 steps) to 4.5 min (5 steps) on 16 vCPUs, summing to 20 min.", "r²SCAN+U single point with band energies, 3 runs (36 atoms, 120 k-points, spin-polarised): from 98 s (bands at 34 k-points) to 3.1 min (bands at 33 k-points) on 16 vCPUs (Intel Xeon), summing to 6.7 min.", "Together these used 7.1 vCPU-hours."]}}